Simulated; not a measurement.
{"formula": "Ba2CeTiO6", "space_group": "C2/m", "property": "effective masses", "method": {"name": "r²SCAN without spin–orbit coupling or phonons, as the bare bands' conductivity masses, averaged over each edge's carriers at 300 K", "program": "The DFT code and BoltzTraP2 26.3.1"}, "notes": ["A carrier's mass is the harmonic mean over directions.", "The distance to the next band is the least at one k-point, among the states within 0.1 eV of the edge.", "Values are capped at 50 mₑ. A heavier mass is only rough, and the interpolation's noise can make it far too light.", "Coordinates of k are in the reciprocal axes of the conventional cell.", "The remaining notes are on the crystal's structure and ground state.", "The gap in r²SCAN is typically 20 to 30% too narrow, by our tests."], "caution": "Some of these results are doubtful; see the notes after them.", "values": {"electron_mass_mₑ": "over 50", "electron_masses_by_direction_mₑ": {"at 9° from c": "over 50", "across that direction": "over 50"}, "electron_density_of_states_mass_mₑ": "over 50", "conduction_bottom_at": "zone-boundary point k = (1, 0, −0.5)", "distance_to_the_next_conduction_band_eV": 0.15, "hole_mass_mₑ": 2.6, "hole_masses_by_direction_mₑ": {"at 7° from the normal to the bc plane": 2.5, "at 7° from c": 2.7, "along b": 2.7}, "hole_density_of_states_mass_mₑ": 15, "effective_density_of_valence_states_at_300_K_per_cm3": 1.4e+21, "valence_top_at": "near k = (0.63, 0.34, −0.61)", "distance_to_the_next_valence_band_eV": 0.0}, "structure": {"cell": {"a": 10.303, "b": 5.947, "c": 5.957, "beta": 125.3}, "sites": [["Ba", "4i", 0.2498, 0, 0.7496], ["Ce", "2a", 0, 0, 0], ["Ti", "2d", 0, 0.5, 0.5], ["O", "4i", 0.2652, 0, 0.2438], ["O", "8j", 0.0108, 0.2649, 0.2762]], "relaxed_in": "r²SCAN", "starting_structure": "a calculated one, made by putting other elements into a structure from the Materials Project or the Crystallography Open Database and relaxing it with the learned potential PET-OMat"}, "ground_state": {"method": "r²SCAN", "program": "dft", "energy_above_hull_meV_per_atom": 12, "magnetic_order": "none"}, "notes_on_the_results": {"notes": ["The conduction band comes within 0.02 eV of its bottom at a point near k = (0.63, 0.34, −0.61) too.", "Electrons, whose edge lies at the zone-boundary point k = (1, 0, −0.5): 2900 mₑ at 9° from c and 2800 across that direction, with a harmonic mean of 2800. Their band comes within 0.02 eV of that edge at a point near k = (0.63, 0.34, −0.61), where the gap counts as direct. Their density-of-states mass, with all bands and valleys, is 59 mₑ. At the edge's own wavevector, the next band lies 0.15 eV higher. Among the states within 0.1 eV of the edge, that vertical distance is no smaller.", "HSE06 puts the valence top at Γ, so the holes' masses may differ from these.", "The conduction band may be cerium's 4f, which r²SCAN misplaces."], "on_the_method": {"known_error": "We have no test on bands as narrow as its electrons', whose masses depend strongly on the functional, and whose real carriers often hop as small polarons."}}, "run_times": {"this_property": ["r²SCAN single point with band energies, 2 runs (10 atoms, 4×4×4 k-mesh): 11 s (bands at 1 k-point) and 25 s (bands at 100 k-points) on 4 vCPUs (Intel Xeon).", "r²SCAN single point with band energies, 4 runs (10 atoms, 4×4×4 k-mesh): from 9 s to 12 s (both of those: bands at 320 k-points) on 16 vCPUs (Intel Xeon), summing to 44 s.", "BoltzTraP2, band interpolation and Boltzmann transport (10 atoms, 11 bands, 626 irreducible k-points): 10 s on 4 vCPUs (AMD EPYC).", "Together these used 15 vCPU-minutes."]}}